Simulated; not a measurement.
{"formula": "AgZnGaSe3", "space_group": "Cm", "property": "surface energy and band edges", "of": {"face": "(1 1 0)", "terminations": ["Ag, with Se at 0.66 Å and Zn at 1.26 Å beneath it as cut", "Se, with Ga at 0.60 Å, Se at 1.23 Å and Zn at 1.85 Å beneath it as cut"]}, "method": {"name": "r²SCAN+rVV10 on a slab", "program": "dft"}, "notes": ["The cut breaks 5.3 Ag–Se (2.62 to 2.63 Å), 2.7 Ga–Se (2.47 Å) and 2.7 Zn–Se (2.44 Å) bonds per nm², for the two new faces together.", "The slab's two sides differ, so its energy and stress are their means, and any pair of numbers is in the order of the terminations.", "The slab is bare and stoichiometric. A learned potential (PET-OMat) chose its cut.", "The remaining notes are on the crystal's structure and ground state.", "r²SCAN+rVV10 puts Cu's and Ag's filled d levels too high, so such a compound's gap is typically 0.6 to 1.1 eV too narrow, and can close."], "caution": "Some of these results are doubtful; see the notes after them.", "values": {"mean_surface_energy_J_per_m2": null, "ionisation_energy_eV": null, "electron_affinity_eV": null}, "structure": {"cell": {"a": 13.524, "b": 3.984, "c": 5.9, "beta": 116.03}, "sites": [["Ag", "2a", 0, 0, 0], ["Zn", "2a", 0.3318, 0, 0.345], ["Ga", "2a", 0.6635, 0, 0.6589], ["Se", "2a", 0.1752, 0, 0.9169], ["Se", "2a", 0.4972, 0, 0.2873], ["Se", "2a", 0.8212, 0, 0.5713]], "relaxed_in": "r²SCAN+rVV10", "starting_structure": "a calculated one, made by putting other elements into a structure from the Materials Project or the Crystallography Open Database and relaxing it with the learned potential PET-OMat", "slab": {"atoms": 36, "thickness_A": 22.7, "surface_cell": {"a": 5.9, "b": 7.03, "gamma": 65.4}}}, "ground_state": {"method": "r²SCAN+rVV10", "program": "dft", "energy_above_hull_meV_per_atom": 21, "magnetic_order": "none"}, "notes_on_the_results": {"notes": ["As cut, the slab seems to have an electric field inside, from a polar cut or from charge that passes between its sides, and it wasn't relaxed. Another termination of this face needn't have one. Such a field tilts a slab's levels, and makes its energy depend on its thickness. So its figures are unreliable, and none is given as a value."], "on_the_method": {"known_error": "None applies, since it gives no value."}}, "run_times": {"this_property": ["The learned potential PET-OMat, first guess at the structure, which DFT may not use (6 atoms): 7 s on 4 vCPUs (AMD EPYC).", "The learned potential PET-OMat, screening and relaxations of candidate slabs, 5 runs (at most 128 atoms): from 35 s (1 face) to 3.1 min (14 faces) on 16 vCPUs, summing to 6.0 min.", "r²SCAN+rVV10 relaxation in a fixed cell (36 atoms, 8 k-points, cell with vacuum, 5 steps): 5 s on one H100 GPU.", "r²SCAN+rVV10 relaxation in a fixed cell (54 atoms, 8 k-points, cell with vacuum, 5 steps): 89 s on 16 vCPUs (AMD EPYC).", "r²SCAN+rVV10 single point, 7 runs: from 16 s (6 atoms, 204 k-points) to 3.7 min (36 atoms, 15 k-points, cell with vacuum) on 4 vCPUs, summing to 7.9 min.", "r²SCAN+rVV10 single point, 21 runs: from 21 s (12 atoms, 112 k-points) to 7.0 min (72 atoms, 50 k-points, cell with vacuum) on 16 vCPUs (AMD EPYC), summing to 37 min.", "r²SCAN+rVV10 single point with band energies (54 atoms, 15 k-points, bands at 22 k-points, cell with vacuum): 2.8 min on 16 vCPUs (AMD EPYC).", "r²SCAN+rVV10 single point with band energies, 2 runs (6 atoms, 135 k-points, bands at 1 k-point): 17 s each on 4 vCPUs (AMD EPYC).", "HSE06 single point with band energies (6 atoms, 135 k-points, bands at 1 k-point): 52 s on 16 vCPUs (Intel Xeon).", "HSE06 single point (36 atoms, 6 k-points, cell with vacuum): 21 min on 16 vCPUs (AMD EPYC).", "Together these used 19 vCPU-hours and 5 s of an H100.", "These runs were for 8 cuts of its faces together."]}}